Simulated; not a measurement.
{"material": "amorphous SiO₂/largely crystalline HfO₂ with an oxide layer of 75% Nb and 25% Th", "family": "dipole layers between amorphous silica and largely crystalline hafnia", "design": {"dopant": "Nb", "codopant": "Th", "share": 25}, "added_cations_1e14_per_cm2": {"Nb": 5.44, "Th": 1.81}, "method": "Learned potentials made this structure. NEP89 quenched the two films, and PET-MAD relaxed them, and then, with every mass set to 25 u, melted the middle of the stack at 5000 K, held it at 3200 K for 4.5 ps, cooled it to 1400 K in 9 ps and then to 100 K, and relaxed it. r²SCAN at 500 eV (PAW, Γ point, dipole correction) then relaxed it for up to 12 steps, towards 0.12 eV/Å. Atoms tagged 0 stayed where the potentials put them, and those tagged 2 moved as one body. The undoped stacks' and crystalline oxides' values were calculated beforehand in the DFT code, with the same PAW files. A threshold shift is the vacuum step of a blank, which is the same stack with a layer of HfO₂, less this stack's.", "check_against_measurements": "This method missed its check: for six elements, differences between mean shifts were 0.32 V off, where 0.25 was allowed and predicting no change gives 0.44. That supports a large change's direction, and not its size. The other quantities are unchecked. No measured shift was compared for Nb. No measured shift was compared for Th.", "limits": "There is no silicon channel, gate metal or fixed charge, and the layer was put at the interface by hand. The potentials have no explicit long-range electrostatics. PET-MAD's energies favour large dipoles more than r²SCAN's do, so it probably exaggerates differences between layers. The slab's free faces can set its gap. The melt's height is fixed by an assumed volume for each oxide, which the added thickness mostly repeats.", "note": "This is one small glass. Its step scatters from glass to glass by 0.6 to 1.2 V, depending on the layer, so only the mean of many is a prediction. A state's shares are as the DFT code divides it among the atoms, and another division would give other shares.", "zero_of_the_shifts": "The blank only adds HfO₂ to HfO₂, which should shift nothing, yet its vacuum step lies 0.26 ± 0.05 V from that of the stack with no layer, for an unknown cause. So the zero of these shifts is unsure by about that much, and those from the blank were mostly more negative than the measured ones. This layer's mean shift is negative from the blank and positive from the stack with no layer, so the calculation doesn't show which way it moves a threshold.", "threshold_shift_of_all_cells_V": {"mean": -0.131, "standard_error": 0.058, "cells": 126, "mean_from_the_stack_with_no_layer": 0.15}, "r2SCAN": {"vacuum_step_hafnia_less_silica_eV": -1.169, "slab_gap_eV": 2.695, "highest_filled_state_shares": {"O": 0.94, "Si": 0.0, "Hf": 0.06, "Nb": 0.0, "Th": 0.0}, "lowest_empty_state_shares": {"O": 0.3, "Si": 0.01, "Hf": 0.03, "Nb": 0.66, "Th": 0.0}, "threshold_shift_V": -0.002, "largest_force_left_eV_per_angstrom": 0.077, "dopants": {"Nb": {"effective_coordination_number": 4.91, "oxygen_bond_angstrom": 1.932, "share_of_its_oxygens_on_Si": 0.23, "share_of_its_oxygens_on_Hf": 0.46}, "Th": {"effective_coordination_number": 5.81, "oxygen_bond_angstrom": 2.331, "share_of_its_oxygens_on_Si": 0.18, "share_of_its_oxygens_on_Hf": 0.55}}, "Si_O_Si_bridges": 44, "oxygens_on_one_Si": 8, "O_O_bonds": 0}, "structure_from_the_learned_potentials": {"cell_angstrom": [10.5, 10.5, 30.0], "elements": "O O O O O Si Si O O O O O O O Si O O Si O O O Si Si Si Si O O Si O O O Si O Si O O O O O O O Si O O O Si O Si O O Si Si O O Si O Si O O Si Si O O O Si O Si O O Si O Si Hf Hf Hf Hf Hf O O O O Hf O O Hf O Hf Hf Hf O O O O Hf O Hf O O O O O O O O O O O O O O O Hf Hf O Hf O Hf O O O Hf O Hf O O O O Hf O Hf O Hf Hf Hf O O O O O O O O O Hf O O O Nb O O Nb Th O O O O O O Nb O O O Nb O Nb O O O O Nb Th", "tags": "111011110011111000011110100010110000011011011000010000010010110001100001212121212122212122111222111222212211211212212212111122111111212212212211111111111111111111111111111", "positions_angstrom": [[1.331, 0.82, 14.039], [0.148, 9.367, 15.373], [2.048, 4.82, 10.277], [6.349, 4.383, 5.92], [6.816, 8.945, 9.576], [6.381, 10.302, 13.743], [2.718, 6.04, 11.163], [5.858, 7.644, 11.63], [3.03, 7.819, 6.272], [0.044, 4.913, 8.651], [6.072, 10.244, 12.101], [3.744, 1.331, 12.49], [8.134, 8.896, 11.887], [6.675, 5.089, 11.606], [0.564, 0.875, 12.636], [4.617, 9.996, 6.441], [5.6, 1.878, 5.926], [1.66, 4.864, 8.707], [2.139, 3.711, 7.675], [9.841, 1.897, 12.547], [7.996, 10.372, 14.044], [6.248, 3.53, 11.812], [2.483, 8.777, 9.609], [7.954, 4.515, 6.184], [5.8, 6.219, 10.86], [3.749, 8.804, 8.621], [10.024, 2.492, 7.606], [2.183, 3.877, 6.054], [5.778, 2.889, 10.406], [4.959, 3.397, 8.0], [10.481, 9.792, 12.56], [9.102, 3.042, 11.688], [3.728, 3.622, 5.624], [8.817, 10.15, 6.321], [9.662, 0.844, 5.589], [1.021, 2.878, 5.458], [1.15, 9.013, 8.619], [4.284, 5.734, 10.88], [6.398, 6.395, 9.37], [2.187, 6.271, 8.112], [9.586, 4.462, 12.343], [2.998, 0.994, 11.089], [5.723, 0.973, 8.399], [9.864, 8.262, 10.143], [2.843, 9.924, 10.7], [6.803, 7.678, 8.471], [1.872, 5.429, 5.645], [10.202, 9.527, 9.103], [5.679, 7.827, 7.302], [1.678, 10.349, 17.243], [5.149, 3.364, 6.372], [10.038, 2.383, 5.978], [9.385, 9.998, 7.822], [8.171, 4.303, 7.8], [5.798, 0.552, 6.817], [3.586, 1.765, 9.782], [9.48, 3.697, 8.548], [8.848, 3.365, 5.438], [9.785, 0.117, 10.265], [4.233, 8.568, 7.107], [6.65, 8.983, 11.221], [9.211, 3.138, 10.065], [7.244, 10.468, 6.437], [8.555, 5.945, 5.668], [9.135, 7.288, 6.387], [1.465, 1.403, 11.401], [5.01, 2.249, 9.154], [8.223, 7.359, 7.746], [0.26, 7.228, 6.565], [1.817, 6.752, 6.6], [8.934, 8.699, 5.586], [9.546, 9.35, 11.315], [0.992, 1.321, 24.126], [5.618, 4.573, 17.184], [3.586, 3.071, 23.041], [10.195, 8.335, 20.441], [8.834, 6.571, 23.017], [3.904, 2.856, 20.819], [2.47, 4.82, 22.745], [1.019, 6.855, 20.13], [7.715, 4.822, 22.733], [8.124, 2.9, 18.611], [4.957, 3.075, 24.514], [7.399, 10.065, 24.551], [6.251, 1.319, 24.137], [2.803, 8.46, 15.156], [3.587, 6.573, 23.038], [0.358, 4.484, 17.185], [8.832, 10.071, 23.016], [2.143, 3.068, 24.562], [4.539, 5.988, 15.916], [3.688, 6.701, 20.884], [1.046, 9.725, 19.956], [6.251, 4.821, 24.134], [10.201, 3.07, 24.492], [0.996, 4.818, 24.127], [6.356, 8.343, 18.635], [3.829, 10.165, 20.752], [6.808, 0.115, 17.436], [4.996, 1.327, 22.555], [4.997, 8.321, 22.554], [7.4, 6.571, 24.548], [2.142, 6.571, 24.554], [1.637, 4.498, 19.63], [7.716, 8.32, 22.73], [10.243, 1.324, 22.536], [1.788, 6.143, 17.244], [9.521, 3.077, 20.474], [10.244, 8.325, 22.538], [6.338, 9.908, 20.536], [0.236, 5.12, 15.23], [6.253, 8.318, 24.132], [2.711, 6.345, 19.117], [7.399, 3.072, 24.55], [0.995, 8.322, 24.125], [1.874, 3.277, 17.249], [3.584, 10.074, 23.037], [4.955, 10.074, 24.509], [9.16, 0.892, 18.782], [2.141, 10.071, 24.558], [2.912, 3.073, 18.939], [9.053, 6.556, 20.894], [5.156, 1.296, 20.514], [6.963, 1.6, 19.75], [10.202, 6.572, 24.492], [4.956, 6.572, 24.514], [6.997, 4.529, 18.908], [5.103, 8.141, 20.41], [4.402, 10.028, 17.062], [2.787, 10.196, 18.892], [9.409, 3.164, 17.161], [10.395, 5.039, 20.443], [8.833, 3.072, 23.018], [10.415, 1.104, 20.319], [2.468, 1.323, 22.742], [10.244, 4.819, 22.54], [9.083, 10.088, 20.939], [2.471, 8.324, 22.744], [4.994, 4.826, 22.555], [1.705, 1.555, 19.566], [10.2, 10.077, 24.491], [7.715, 1.32, 22.739], [3.538, 8.222, 18.816], [7.619, 6.548, 19.046], [2.391, 6.108, 12.734], [8.023, 8.347, 16.02], [5.814, 1.056, 14.645], [9.034, 8.907, 14.667], [4.102, 4.792, 18.478], [8.804, 8.443, 18.979], [9.291, 5.377, 13.983], [2.545, 6.079, 14.966], [4.662, 3.076, 15.92], [6.497, 2.625, 17.317], [2.655, 3.758, 14.18], [7.819, 4.922, 14.759], [6.741, 6.256, 17.194], [9.568, 5.357, 18.649], [3.91, 2.508, 14.072], [7.593, 2.738, 12.166], [4.208, 1.431, 18.577], [6.414, 6.716, 20.543], [7.592, 10.094, 19.092], [9.357, 7.25, 13.725], [2.031, 10.126, 15.464], [2.304, 7.461, 10.502], [3.425, 1.037, 15.389], [5.215, 3.471, 13.042], [5.806, 8.952, 14.401], [5.265, 1.209, 16.58], [5.614, 8.12, 16.426]]}, "structure_after_r2SCAN": {"cell_angstrom": [10.5, 10.5, 30.0], "elements": "O O O O O Si Si O O O O O O O Si O O Si O O O Si Si Si Si O O Si O O O Si O Si O O O O O O O Si O O O Si O Si O O Si Si O O Si O Si O O Si Si O O O Si O Si O O Si O Si Hf Hf Hf Hf Hf O O O O Hf O O Hf O Hf Hf Hf O O O O Hf O Hf O O O O O O O O O O O O O O O Hf Hf O Hf O Hf O O O Hf O Hf O O O O Hf O Hf O Hf Hf Hf O O O O O O O O O Hf O O O Nb O O Nb Th O O O O O O Nb O O O Nb O Nb O O O O Nb Th", "tags": "111011110011111000011110100010110000011011011000010000010010110001100001212121212122212122111222111222212211211212212212111122111111212212212211111111111111111111111111111", "positions_angstrom": [[1.379, 0.733, 13.929], [0.287, 9.137, 15.194], [2.056, 4.776, 10.26], [6.349, 4.383, 5.92], [6.829, 8.946, 9.546], [6.535, 10.301, 13.64], [2.713, 6.01, 11.118], [5.801, 7.651, 11.581], [3.03, 7.819, 6.272], [0.044, 4.913, 8.651], [6.177, 10.281, 12.007], [3.757, 1.318, 12.376], [8.124, 8.758, 11.852], [6.677, 5.087, 11.581], [0.556, 0.795, 12.559], [4.617, 9.996, 6.441], [5.6, 1.878, 5.926], [1.66, 4.864, 8.707], [2.139, 3.711, 7.675], [9.823, 1.804, 12.5], [8.146, 10.346, 13.947], [6.255, 3.524, 11.79], [2.48, 8.759, 9.6], [7.954, 4.515, 6.184], [5.788, 6.208, 10.838], [3.749, 8.804, 8.621], [10.024, 2.492, 7.606], [2.183, 3.877, 6.054], [5.732, 2.881, 10.406], [4.959, 3.397, 8.0], [10.493, 9.695, 12.498], [9.103, 2.96, 11.64], [3.728, 3.622, 5.624], [8.817, 10.15, 6.321], [9.662, 0.844, 5.589], [1.021, 2.878, 5.458], [1.15, 9.013, 8.619], [4.28, 5.702, 10.855], [6.39, 6.39, 9.354], [2.187, 6.271, 8.112], [9.636, 4.377, 12.242], [2.973, 0.971, 11.012], [5.723, 0.973, 8.399], [9.864, 8.214, 10.086], [2.848, 9.887, 10.697], [6.803, 7.678, 8.471], [1.872, 5.429, 5.645], [10.202, 9.527, 9.103], [5.679, 7.827, 7.302], [1.757, 10.244, 17.039], [5.149, 3.364, 6.372], [10.038, 2.383, 5.978], [9.385, 9.998, 7.822], [8.171, 4.303, 7.8], [5.798, 0.552, 6.817], [3.549, 1.735, 9.7], [9.48, 3.697, 8.548], [8.848, 3.365, 5.438], [9.715, 0.067, 10.273], [4.233, 8.568, 7.107], [6.648, 8.958, 11.181], [9.196, 3.069, 10.02], [7.244, 10.468, 6.437], [8.555, 5.945, 5.668], [9.135, 7.288, 6.387], [1.43, 1.345, 11.31], [4.991, 2.241, 9.142], [8.223, 7.359, 7.746], [0.26, 7.228, 6.565], [1.817, 6.752, 6.6], [8.934, 8.699, 5.586], [9.522, 9.257, 11.28], [1.138, 1.114, 23.857], [5.741, 4.421, 16.964], [3.733, 2.864, 22.772], [10.326, 8.137, 20.171], [8.981, 6.364, 22.748], [4.044, 2.654, 20.58], [2.617, 4.613, 22.476], [1.124, 6.636, 19.863], [7.862, 4.615, 22.464], [8.251, 2.726, 18.352], [5.104, 2.868, 24.245], [7.546, 9.858, 24.282], [6.398, 1.113, 23.868], [2.941, 8.331, 15.003], [3.734, 6.366, 22.769], [0.431, 4.237, 16.946], [8.979, 9.864, 22.748], [2.29, 2.862, 24.293], [4.633, 5.87, 15.736], [3.822, 6.513, 20.633], [1.173, 9.504, 19.663], [6.398, 4.614, 23.865], [10.348, 2.864, 24.224], [1.143, 4.612, 23.859], [6.483, 8.182, 18.406], [3.977, 9.96, 20.476], [6.898, -0.05, 17.199], [5.143, 1.12, 22.286], [5.144, 8.114, 22.285], [7.547, 6.364, 24.28], [2.289, 6.364, 24.285], [1.775, 4.281, 19.454], [7.863, 8.114, 22.461], [10.39, 1.118, 22.267], [1.842, 5.932, 17.064], [9.647, 2.859, 20.212], [10.391, 8.118, 22.269], [6.486, 9.729, 20.301], [0.264, 5.008, 15.065], [6.4, 8.112, 23.864], [2.837, 6.139, 18.893], [7.546, 2.865, 24.282], [1.142, 8.115, 23.856], [1.95, 3.045, 17.045], [3.732, 9.867, 22.768], [5.102, 9.867, 24.24], [9.29, 0.69, 18.504], [2.288, 9.865, 24.289], [3.03, 2.887, 18.71], [9.178, 6.353, 20.624], [5.298, 1.105, 20.258], [7.102, 1.41, 19.482], [10.349, 6.365, 24.223], [5.102, 6.366, 24.245], [7.097, 4.342, 18.68], [5.232, 7.954, 20.152], [4.476, 9.865, 16.899], [2.934, 10.001, 18.631], [9.499, 2.922, 16.86], [10.518, 4.829, 20.191], [8.98, 2.865, 22.749], [10.544, 0.895, 20.039], [2.615, 1.116, 22.474], [10.391, 4.612, 22.271], [9.21, 9.888, 20.665], [2.618, 8.118, 22.475], [5.141, 4.619, 22.286], [1.856, 1.342, 19.347], [10.346, 9.87, 24.222], [7.862, 1.114, 22.47], [3.672, 7.995, 18.537], [7.745, 6.35, 18.821], [2.329, 6.062, 12.661], [8.131, 8.23, 15.883], [5.944, 1.062, 14.488], [9.12, 8.804, 14.528], [4.207, 4.608, 18.254], [8.934, 8.247, 18.717], [9.3, 5.289, 13.861], [2.581, 5.977, 14.86], [4.659, 2.925, 15.835], [6.634, 2.476, 17.05], [2.662, 3.674, 14.086], [7.826, 4.81, 14.623], [6.859, 6.104, 16.986], [9.651, 5.079, 18.404], [3.926, 2.439, 13.974], [7.589, 2.708, 12.12], [4.351, 1.278, 18.342], [6.543, 6.537, 20.313], [7.722, 9.902, 18.839], [9.368, 7.152, 13.557], [2.127, 9.982, 15.281], [2.303, 7.432, 10.468], [3.559, 0.856, 15.187], [5.227, 3.471, 13.022], [5.961, 8.937, 14.263], [5.361, 1.064, 16.401], [5.7, 7.96, 16.236]]}, "run_times": ["melt and quench of 2 cells with the learned potential PET-MAD, 64 runs (171 atoms): 2,318 to 5,538 s each on 4 vCPUs (AMD EPYC, Intel Xeon).", "r²SCAN relaxation, 128 runs (171 atoms): 137 to 704 s each on 16 vCPUs (AMD EPYC, Intel Xeon).", "HSE06 single point, 4 runs (171 atoms): 494 to 1,164 s each on 16 vCPUs (AMD EPYC, Intel Xeon)."]}